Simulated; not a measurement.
{"subject": "Segregation of Ti in place of Co to the coincidence interface of Si-terminated CoSi2(111) with β-Si3N4(0001)", "series": ["Guests in place of Co at the coincidence interface of Si-terminated CoSi2(111) with β-Si3N4(0001), in which the guest changes", "Ti in place of Co at the interfaces of CoSi2 (fluorite), in which the other material or the faces that meet changes"], "method": "Plane-wave PAW r²SCAN, at a cutoff of 510 eV, with no spin–orbit coupling, zero-point energy or entropy. The periodic cell has 116 sites and one guest for every 0.49 nm² of the interface, 7.5 Å from its images. Its size is fixed, and its second interface, whose atoms are held, is 15.3 Å away across the CoSi2. The learned potential PET-MAD proposed forms at the interface from 24 starts. r²SCAN relaxed 2 of those forms, mostly the likeliest to be lowest. The perfect crystal, in a cell of 96 sites, was searched likewise. Throughout, the perfect crystal included, the guest replaces one Co atom. It may prefer another sort of site, which isn't compared here. A guest beside a vacancy wasn't tried, and a large one may lie lower there. Nor was it tried on the sites of the Si3N4 or inside that, where it may lie lower. Relaxations ran to 0.015 eV/Å, looser than the program's default, on 6 k-points with a Gaussian smearing of 0.25 eV. Each energy is a single point on 42 k-points, at a smearing of 0.15 eV, with a search for lower electronic states, extrapolated to no smearing. In those the program solves a few k-points and interpolates to the rest, which isn't its default, and the search's trials take a coarser mesh. The other cells' meshes are about as dense. The other methods are such single points on r²SCAN's lowest structures, scaled to their own volume of CoSi2: PBEsol (480 eV, lengths × 0.9993) and RPBE (480 eV, lengths × 1.0144). Neighbours are an element's atoms up to 1.25 times as far as its nearest. A segregation energy is a form's energy less that of the guest's lowest form in the perfect crystal, so a negative one means that the interface binds it. Whether the guest would dissolve or precipitate isn't tested.", "known_errors": "In our tests on 6 cases at interfaces, twice the area moved the lowest segregation energy by 0.04 eV on average (8% of the mean size, and at most 0.11 eV), and the change in the work of separation by 0.07 eV on average (8% of the mean size, and at most 0.18 eV). Harder searches on other potentials found a form over 0.05 eV lower, in the bulk or at the interface, in none of 20 random cases, and on the faces in 4 of 20. None of those tests had a compound wire or SiO2. ", "lab_check": "Too few measurements could be compared to pass or fail our segregation energies at interfaces. Against the only one, a loosely measured enthalpy at Al's interface with Al₂O₃, r²SCAN bound the guest too weakly, by 57% of the measured size.", "clean_interface": {"method": "r²SCAN", "surface_cells_of_wire_and_partner": [4, 1], "angle_between_their_shortest_lattice_vectors_deg": 0.0, "wire_strain_percent": 0, "partner_principal_strains_percent": [-1.2, -1.2], "wire_thickness_A": 15.3, "partner_thickness_A": 11.9, "wire_atoms_in_a_full_layer": 12, "wire_atoms_added_at_the_interface": 0, "wires_outer_layers": [{"atoms": 12, "spacing_from_the_partners_first_layer_A": 2.38}], "pairs_across_the_interface": {"Co-N": {"shortest_A": 2.93}, "Co-Si": {"shortest_A": 2.3, "within_2.84_A": {"pairs_per_nm2": 6.1, "mean_A": 2.3}}, "Si-N": {"shortest_A": 1.77, "within_2.18_A": {"pairs_per_nm2": 8.2, "mean_A": 1.8}}, "Si-Si": {"shortest_A": 2.6, "within_2.66_A": {"pairs_per_nm2": 6.1, "mean_A": 2.6}}}, "a_layer_of_the_wire": "It has 3 planes, over which its values are means. The outermost plane is 1.64 Å from the partner's first layer.", "work_of_separation_J_m2": 3.08, "work_of_parting_one_layer_within_the_wire_J_m2": 3.13, "found_by": "learned potentials' searches over translations and the number of the wire's formula units, with the lowest forms relaxed in r²SCAN. The orientation and termination were chosen, and the interface was kept sharp."}, "doubts": ["Some of these results are doubtful; see the notes after them."], "in_the_perfect_crystal": [{"form": "off its site, with one Co site left empty 2.7 Å away", "r²SCAN": {"site_without_the_guest": {"neighbours": "8 Si at a mean 2.30 Å", "Voronoi_volume_A3": 10.6}, "guest_off_that_site_A": 2.69, "guest_to_neighbours_A": {"Si": [2.46, 2.46, 2.46, 2.46, 2.47, 2.47, 2.47, 2.47], "Co": [2.58, 2.6, 2.61, 2.61, 2.61]}, "guest_Voronoi_volume_A3": 11.0, "largest_move_of_the_host_A": 0.18, "guest_Bader_charge_e": 1.24, "guest_Hirshfeld_moment_muB": 0.0}, "PBEsol": {"guest_Hirshfeld_moment_muB": 0.0}, "RPBE": {"guest_Hirshfeld_moment_muB": 0.0}}], "at_the_interface": [{"form": "in place of Co, 1.7 Å from the plane (the roomiest site)", "such_places_per_nm2": 2.04, "r²SCAN": {"site_without_the_guest": {"neighbours": "7 Si at a mean 2.32 Å", "Voronoi_volume_A3": 12.5}, "guest_off_that_site_A": 0.59, "guest_to_neighbours_A": {"Si": [2.55, 2.55, 2.55, 2.56, 2.56, 2.56, 2.71], "N": [3.12, 3.12, 3.13, 3.31], "Co": [3.28, 3.28, 3.28]}, "guest_Voronoi_volume_A3": 16.2, "largest_move_of_the_host_A": 0.38, "guest_Bader_charge_e": 1.25, "guest_Hirshfeld_moment_muB": 0.6, "segregation_energy_eV": -0.56}, "PBEsol": {"guest_Hirshfeld_moment_muB": 0.0}, "RPBE": {"guest_Hirshfeld_moment_muB": 0.33}}, {"form": "off its site, 3.0 Å from the plane, with one Co site (the tightest) left empty 2.3 Å away", "such_places_per_nm2": 6.13, "r²SCAN": {"site_without_the_guest": {"neighbours": "8 Si at a mean 2.31 Å and 2 N at a mean 3.04 Å", "Voronoi_volume_A3": 10.7}, "guest_off_that_site_A": 2.33, "guest_to_neighbours_A": {"Si": [2.38, 2.41, 2.44, 2.47, 2.48, 2.51, 2.53, 2.61], "Co": [2.51, 2.66, 2.69, 2.69, 2.77]}, "guest_Voronoi_volume_A3": 11.5, "largest_move_of_the_host_A": 0.41, "guest_Bader_charge_e": 1.23, "guest_Hirshfeld_moment_muB": 0.0, "segregation_energy_eV": -0.08}}], "lowest_form": {"segregation_energy_eV": {"r²SCAN": -0.56, "PBEsol": -0.42, "RPBE": -0.46}, "agreement": "The methods agree on the sign. In r²SCAN, PBEsol and RPBE the interface binds the guest. They span 0.14 eV, or 25% of the largest."}, "cohesion": {"method": "The cell is parted between its two materials by 13 Å of vacuum, with a dipole correction, and relaxed. The change in the work of separation is the guest's energy on the faces less that in its lowest form at the interface (Rice and Wang's measure), so a positive one strengthens it and a negative one embrittles it. This is ideal brittle parting, with no plasticity, and it matters only as far as the guest gathers there. r²SCAN relaxed 2 of the potential's forms on the faces. The two materials stay joined at the cell's second interface.", "lab_check": "This sort missed its lab check, of the sign of a guest's effect on adhesion. With the guest in the lowest form that counted on either face, r²SCAN (in some cases r²SCAN+rVV10) had the right sign in 12 of 13 cases where it lowers a measured adhesion, and in 6 of 11 where it raises one (3 of 11 before we found values on oxides' faces unsound, and stopped counting them). With the guest kept on the wire's face those were 9 of 13 and 9 of 11. Most of the measurements are loose, and a bare face can be far more reactive than a real one.", "doubts": ["Some of these results are doubtful; see the notes after them."], "with_the_guest_on_the_face_of_the_wire": {"form": "in place of Co, in the outermost plane of the face of CoSi2", "r²SCAN": {"site_without_the_guest": {"neighbours": "7 Si at a mean 2.29 Å"}, "guest_off_that_site_A": 0.53, "guest_to_neighbours_A": {"Si": [2.54, 2.54, 2.54, 2.6, 2.6, 2.6, 2.75], "Co": [3.38, 3.38, 3.39, 4.2, 4.2, 4.2, 4.21, 4.21, 4.21]}, "largest_move_of_the_host_A": 0.53, "guest_Bader_charge_e": 1.3, "guest_Hirshfeld_moment_muB": 0.0, "change_in_work_function_eV": -0.52, "segregation_energy_eV": -0.44}, "PBEsol": {"guest_Hirshfeld_moment_muB": 0.0}, "RPBE": {"guest_Hirshfeld_moment_muB": 0.0}, "change_in_work_of_separation_eV_per_guest": {"r²SCAN": 0.12, "PBEsol": 0.12, "RPBE": 0.02}, "at_this_coverage": {"r²SCAN": {"J_m2": 0.04, "percent_of_the_clean_work": 1.3}}, "agreement": "In r²SCAN and PBEsol it raises the work of this parting, which may not be the easiest. In RPBE the value is within 0.05 eV of zero. They span 0.10 eV, or 83% of the largest."}, "with_the_guest_on_the_face_of_the_other_material": "No form there counted, so there's no value, though that parting may be the easier one.", "notes_on_the_results": {"doubts": ["So its faces are metastable, and the value of a guest that disturbs them is unsure by up to about 0.8 eV."]}}, "structure": {"about": "The lowest form at the interface, relaxed in r²SCAN, in Å, from the guest outwards. The interface is normal to z.", "cell": [[7.517, 0.0, 0.0], [-3.759, 6.51, 0.0], [3.759, -2.17, 27.273]], "atoms": "Ti 0.00 0.00 0.00; Si -1.96 -1.59 0.37; Si -0.40 2.49 0.36; Si 2.36 -0.90 0.37; Si -1.75 1.34 -1.30; Si 2.03 0.84 -1.30; Si -0.29 -2.18 -1.30; Si 0.00 0.00 -2.71; N 2.39 -0.24 1.99; N -1.40 -1.95 2.00; N -0.99 2.19 1.99; Co -3.26 -0.03 -0.35; Co 1.66 -2.81 -0.35; Co 1.61 2.84 -0.35; N 0.00 0.00 3.31; Si 1.56 -0.68 3.41; Si -1.38 -1.01 3.41; Si -0.19 1.70 3.41; Si 1.42 -3.24 1.87; Si -3.52 0.40 1.87; Si 2.10 2.85 1.87; Co -1.83 1.18 -3.51; Co 1.94 1.00 -3.51; Co -0.11 -2.18 -3.51; Si -3.76 2.17 -0.02; N 1.38 -2.38 3.38; N -2.75 0.00 3.38; N 1.38 2.39 3.38; Si 3.76 -2.17 -1.30; Si -3.63 -0.02 -2.77; N -3.76 2.17 1.87; Si -1.92 3.37 -2.78; Si 0.06 2.15 -4.34; Si -1.90 -1.03 -4.34; Si 1.84 -1.13 -4.34; N -1.39 -1.95 4.86; N 2.39 -0.23 4.86; N -0.99 2.18 4.86; Co 3.76 -2.17 -3.55; Si 1.37 -3.31 4.84; Si -3.56 0.47 4.84; Si 2.19 2.85 4.84; Si -3.76 2.17 -4.32; Si 1.88 1.07 -5.84; Si -1.88 1.10 -5.84; Si -0.02 -2.17 -5.84; N 0.00 0.00 6.29; N -3.76 2.17 4.81; Si 1.58 -0.67 6.32; Si -1.37 -1.02 6.32; Si -0.20 1.71 6.32; N 1.40 -2.38 6.30; N -2.77 -0.02 6.30; N 1.37 2.41 6.30; Co 0.01 2.16 -6.61; Co 1.87 -1.09 -6.62; Co -1.88 -1.07 -6.62; Si -5.71 3.16 -2.78; Si 3.76 -2.17 -5.85; Si 0.00 0.00 -7.38; Co -3.76 2.17 -6.61; N -1.39 -1.95 7.78; N 2.39 -0.23 7.78; N -0.99 2.18 7.78; Si -1.88 3.25 -7.38; Si -3.76 0.00 -7.38; Si 1.38 -3.31 7.76; Si 3.96 0.47 7.76; N -3.76 2.17 7.74; Si 1.89 -1.06 -8.91; Si -1.86 -1.10 -8.91; Si -0.03 2.17 -8.90; N 0.00 0.00 9.24; Si 1.57 -0.68 9.24; Si -1.38 -1.01 9.24; Si -0.19 1.70 9.24; N 1.40 -2.39 9.22; N -2.78 -0.01 9.22; N 1.37 2.42 9.22; Co 0.00 0.00 -9.69; Si -5.64 3.26 -7.38; Si -3.76 2.17 -8.90; Co -3.71 0.01 -9.68; Co -1.91 3.29 -9.68; Si 5.94 -3.66 7.76; Si -1.84 1.12 -10.45; Si 1.89 1.03 -10.45; Si -0.06 -2.15 -10.45; N -1.39 -1.92 10.71; N 2.36 -0.24 10.71; N -0.97 2.17 10.71; Si 3.75 -2.17 -10.36; Si 1.39 -3.35 10.66; Si 3.92 0.48 10.66; N -3.76 2.17 10.66; Co -5.66 3.21 -9.68; Si 0.00 0.00 -12.04; N 0.00 0.00 12.22; Si -1.49 -1.04 12.22; Si 1.65 -0.76 12.22; Si -0.16 1.82 12.22; N 1.42 -2.46 12.10; Si -3.59 0.01 -11.94; Si -1.97 3.40 -11.94; Si 5.97 -3.63 10.66; Co -0.27 -2.15 -12.79; Co 2.00 0.85 -12.79; Co -1.73 1.31 -12.79; N 4.68 0.01 12.10; Co 3.76 -2.17 -12.62; Si -5.72 3.11 -11.94; Si -1.98 -0.91 -13.55; Si 1.78 -1.25 -13.55; Si 0.20 2.18 -13.55; N 5.18 -4.05 12.10; Si -3.76 2.17 -13.19"}, "notes_on_the_results": {"doubts": ["This cell is only 7.5 Å wide, so its energies depend on the coverage. "]}, "run_times": ["relaxations with the learned potential PET-MAD, which propose the guest's sites, 3 runs (96 to 116 atoms): 139 to 172 s each on 16 vCPUs (AMD EPYC).", "r²SCAN relaxation, 11 runs (96 to 116 atoms): 70 to 452 s each on 8 vCPUs (AMD EPYC, Intel Xeon).", "r²SCAN single point, with a search for lower electronic states, in the DFT code, 4 runs (96 to 116 atoms): 477 to 1,983 s each on 8 vCPUs (AMD EPYC, Intel Xeon).", "PBEsol stresses of the perfect crystal, for its lattice, in the DFT code (3 atoms): 6 s on 16 vCPUs (AMD EPYC).", "PBEsol single point, with a search for lower electronic states, in the DFT code, 4 runs (96 to 116 atoms): 275 to 505 s each on 8 vCPUs (AMD EPYC, Intel Xeon).", "RPBE stresses of the perfect crystal, for its lattice, in the DFT code (3 atoms): 6 s on 16 vCPUs (AMD EPYC).", "RPBE single point, with a search for lower electronic states, in the DFT code, 4 runs (96 to 116 atoms): 212 to 570 s each on 8 vCPUs (AMD EPYC, Intel Xeon).", "r²SCAN single point, with a search for lower electronic states, in the DFT code, in which at least one calculation stopped for want of memory (116 atoms): 1,140 s on 8 vCPUs (AMD EPYC).", "r²SCAN single point, with a search for lower electronic states, in the DFT code (116 atoms): 1,000 s on 16 vCPUs (Intel Xeon).", "PBEsol single point, with a search for lower electronic states, in the DFT code (116 atoms): 23 s on one H100.", "RPBE single point, with a search for lower electronic states, in the DFT code (116 atoms): 25 s on one H100.", "r²SCAN single point, with a search for lower electronic states, in the DFT code (116 atoms): 40 s on one H200.", "r²SCAN single point, with a search for lower electronic states, in the DFT code, 2 runs (116 atoms): 38 to 41 s each on one H100.", "PBEsol single point, with a search for lower electronic states, in the DFT code (116 atoms): 23 s on one H200.", "RPBE single point, with a search for lower electronic states, in the DFT code (116 atoms): 22 s on one H200."]}